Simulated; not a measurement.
{"series": "Si–Si + HCl → Si–Cl + H–Si, at the vacancy that O208 leaves in a stack of SiO₂ on Si(001) (model 3), and in stacks of the same bonding, by the channel's share of Ge", "what_changes": "the channel's share of Ge", "about": "These values are gathered from the members' own records, and the series may have further members that aren't given here. A pair of members is compared in the methods that have both. The methods disagree on it if two put it in opposite orders, each by more than any stated margin, and it's otherwise too close to tell if one is within that margin. Signs are counted likewise. A percentage is null where the mean size is within the margin. Agreement between methods doesn't show that they're right.", "quantities": [{"quantity": "the barrier from the start, in eV", "methods_and_checks": [{"for": ["25%: a vacancy of O, with Si₀.₇₅Ge₀.₂₅"], "about": "Plane-wave PAW DFT, with waves that fade out about a cutoff of 510 eV and end at 561, the one k-point (¼, ¼, ¼) and 0.01 eV of Gaussian smearing. A learned potential proposed each route, and r²SCAN and HSE06 each relaxed its ends and its elastic band, unless a member's note says otherwise. The other hybrids are single points on HSE06's path, and the other functionals on r²SCAN's. Each member has its own lowest route, so the partner atoms can differ, as well as what the series changes. A route has a start and an end. Each is this route's own local minimum, with the reactants or the products side by side, and their lowest form can lie well under it. A site alone was relaxed once from the clean stack's structure, with no search for lower forms. Against 10 measured activation energies of H₂'s reaction with dangling bonds and of the H's loss, with zero-point terms, HSE06 was 0.35 eV off on average (16% of their size). That missed our marks, but beat predicting no change between like cases. The others' mean misses were: HISS 0.36 eV (17%), r²SCAN 0.39 eV (18%). At the Si and Ge of a channel, its barriers counted from H₂ in the gas were on average 0.33 eV too low (21%), and its energies to free an H atom 0.48 eV too high (18%). Some of the measured barriers count from H₂ dissolved in the oxide, which could move that first error by 0.1 eV (6%) either way. Those are all in Si, SiGe, SiC or SiO₂, and no other material's, passivant's or step's energy was checked. On SiO₂ on strained Si₀.₇₅Ge₀.₂₅(001): The disorder of so small a cell leaves a built-in field of about 0.5 V/nm in the film, in HSE06, which shifts its levels with depth. The alloy's order has two planes of pure Si and two of half Ge in turn, which a trend with depth will follow. The three planes beside interface 2 have no Ge."}, {"for": ["50%: a vacancy of O, with Si₀.₅Ge₀.₅"], "about": "Plane-wave PAW DFT, with waves that fade out about a cutoff of 510 eV and end at 561, the one k-point (¼, ¼, ¼) and 0.01 eV of Gaussian smearing. A learned potential proposed each route, and r²SCAN and HSE06 each relaxed its ends and its elastic band, unless a member's note says otherwise. The other hybrids are single points on HSE06's path, and the other functionals on r²SCAN's. Each member has its own lowest route, so the partner atoms can differ, as well as what the series changes. A route has a start and an end. Each is this route's own local minimum, with the reactants or the products side by side, and their lowest form can lie well under it. A site alone was relaxed once from the clean stack's structure, with no search for lower forms. Against 10 measured activation energies of H₂'s reaction with dangling bonds and of the H's loss, with zero-point terms, HSE06 was 0.35 eV off on average (16% of their size). That missed our marks, but beat predicting no change between like cases. The others' mean misses were: HISS 0.36 eV (17%), r²SCAN 0.39 eV (18%). At the Si and Ge of a channel, its barriers counted from H₂ in the gas were on average 0.33 eV too low (21%), and its energies to free an H atom 0.48 eV too high (18%). Some of the measured barriers count from H₂ dissolved in the oxide, which could move that first error by 0.1 eV (6%) either way. Those are all in Si, SiGe, SiC or SiO₂, and no other material's, passivant's or step's energy was checked. On SiO₂ on strained Si₀.₅Ge₀.₅(001): The disorder of so small a cell leaves a built-in field of about 0.5 V/nm in the film, in HSE06, which shifts its levels with depth."}], "members": [{"member": "25%: a vacancy of O, with Si₀.₇₅Ge₀.₂₅", "note": "In HSE06 the path passes a well of at least 0.41 eV, so it is more than one step, and only one of its tops was climbed. In r²SCAN the program warned that an end may lie above its minimum, which would make the barrier from it too low. In r²SCAN the path passes a well of at least 0.37 eV, so it is more than one step, and only one of its tops was climbed.", "HSE06": 0.66, "HISS": 0.75, "r²SCAN": 0.52, "r²SCAN+rVV10": 0.52, "RPBE": 0.61}, {"member": "50%: a vacancy of O, with Si₀.₅Ge₀.₅", "HSE06": 0.64, "HISS": 0.74, "r²SCAN": 0.51, "r²SCAN+rVV10": 0.51, "RPBE": 0.6}], "agreement": {"margin": 0.05, "all methods": {"on_each_member's_sign": {"agree": 2, "disagree": 0}, "on_each_pair's_order": {"agree": 0, "disagree": 0, "too_close_to_tell": 1}}, "HISS against HSE06": {"on_each_member's_sign": {"agree": 2, "disagree": 0}, "on_each_pair's_order": {"agree": 0, "disagree": 0, "too_close_to_tell": 1}, "mean_difference": 0.095, "mean_absolute_difference_as_percent_of_the_mean_size": 14.6, "mean_absolute_difference_in_changes_between_members_as_percent_of_their_mean_size": null}, "r²SCAN against HSE06": {"on_each_member's_sign": {"agree": 2, "disagree": 0}, "on_each_pair's_order": {"agree": 0, "disagree": 0, "too_close_to_tell": 1}, "mean_difference": -0.135, "mean_absolute_difference_as_percent_of_the_mean_size": 20.8, "mean_absolute_difference_in_changes_between_members_as_percent_of_their_mean_size": null}, "r²SCAN+rVV10 against HSE06": {"on_each_member's_sign": {"agree": 2, "disagree": 0}, "on_each_pair's_order": {"agree": 0, "disagree": 0, "too_close_to_tell": 1}, "mean_difference": -0.135, "mean_absolute_difference_as_percent_of_the_mean_size": 20.8, "mean_absolute_difference_in_changes_between_members_as_percent_of_their_mean_size": null}, "RPBE against HSE06": {"on_each_member's_sign": {"agree": 2, "disagree": 0}, "on_each_pair's_order": {"agree": 0, "disagree": 0, "too_close_to_tell": 1}, "mean_difference": -0.045, "mean_absolute_difference_as_percent_of_the_mean_size": 6.9, "mean_absolute_difference_in_changes_between_members_as_percent_of_their_mean_size": null}}}, {"quantity": "the reverse barrier, in eV", "methods_and_checks": [{"for": ["25%: a vacancy of O, with Si₀.₇₅Ge₀.₂₅"], "about": "Plane-wave PAW DFT, with waves that fade out about a cutoff of 510 eV and end at 561, the one k-point (¼, ¼, ¼) and 0.01 eV of Gaussian smearing. A learned potential proposed each route, and r²SCAN and HSE06 each relaxed its ends and its elastic band, unless a member's note says otherwise. The other hybrids are single points on HSE06's path, and the other functionals on r²SCAN's. Each member has its own lowest route, so the partner atoms can differ, as well as what the series changes. A route has a start and an end. Each is this route's own local minimum, with the reactants or the products side by side, and their lowest form can lie well under it. A site alone was relaxed once from the clean stack's structure, with no search for lower forms. Against 10 measured activation energies of H₂'s reaction with dangling bonds and of the H's loss, with zero-point terms, HSE06 was 0.35 eV off on average (16% of their size). That missed our marks, but beat predicting no change between like cases. The others' mean misses were: HISS 0.36 eV (17%), r²SCAN 0.39 eV (18%). At the Si and Ge of a channel, its barriers counted from H₂ in the gas were on average 0.33 eV too low (21%), and its energies to free an H atom 0.48 eV too high (18%). Some of the measured barriers count from H₂ dissolved in the oxide, which could move that first error by 0.1 eV (6%) either way. Those are all in Si, SiGe, SiC or SiO₂, and no other material's, passivant's or step's energy was checked. On SiO₂ on strained Si₀.₇₅Ge₀.₂₅(001): The disorder of so small a cell leaves a built-in field of about 0.5 V/nm in the film, in HSE06, which shifts its levels with depth. The alloy's order has two planes of pure Si and two of half Ge in turn, which a trend with depth will follow. The three planes beside interface 2 have no Ge."}, {"for": ["50%: a vacancy of O, with Si₀.₅Ge₀.₅"], "about": "Plane-wave PAW DFT, with waves that fade out about a cutoff of 510 eV and end at 561, the one k-point (¼, ¼, ¼) and 0.01 eV of Gaussian smearing. A learned potential proposed each route, and r²SCAN and HSE06 each relaxed its ends and its elastic band, unless a member's note says otherwise. The other hybrids are single points on HSE06's path, and the other functionals on r²SCAN's. Each member has its own lowest route, so the partner atoms can differ, as well as what the series changes. A route has a start and an end. Each is this route's own local minimum, with the reactants or the products side by side, and their lowest form can lie well under it. A site alone was relaxed once from the clean stack's structure, with no search for lower forms. Against 10 measured activation energies of H₂'s reaction with dangling bonds and of the H's loss, with zero-point terms, HSE06 was 0.35 eV off on average (16% of their size). That missed our marks, but beat predicting no change between like cases. The others' mean misses were: HISS 0.36 eV (17%), r²SCAN 0.39 eV (18%). At the Si and Ge of a channel, its barriers counted from H₂ in the gas were on average 0.33 eV too low (21%), and its energies to free an H atom 0.48 eV too high (18%). Some of the measured barriers count from H₂ dissolved in the oxide, which could move that first error by 0.1 eV (6%) either way. Those are all in Si, SiGe, SiC or SiO₂, and no other material's, passivant's or step's energy was checked. On SiO₂ on strained Si₀.₅Ge₀.₅(001): The disorder of so small a cell leaves a built-in field of about 0.5 V/nm in the film, in HSE06, which shifts its levels with depth."}], "members": [{"member": "25%: a vacancy of O, with Si₀.₇₅Ge₀.₂₅", "note": "In HSE06 the path passes a well of at least 0.41 eV, so it is more than one step, and only one of its tops was climbed. In r²SCAN the program warned that an end may lie above its minimum, which would make the barrier from it too low. In r²SCAN the path passes a well of at least 0.37 eV, so it is more than one step, and only one of its tops was climbed.", "HSE06": 1.79, "HISS": 2.0, "r²SCAN": 1.68, "r²SCAN+rVV10": 1.66, "RPBE": 1.46}, {"member": "50%: a vacancy of O, with Si₀.₅Ge₀.₅", "HSE06": 1.95, "HISS": 2.14, "r²SCAN": 1.82, "r²SCAN+rVV10": 1.81, "RPBE": 1.63}], "agreement": {"margin": 0.05, "all methods": {"on_each_member's_sign": {"agree": 2, "disagree": 0}, "on_each_pair's_order": {"agree": 1, "disagree": 0}}, "HISS against HSE06": {"on_each_member's_sign": {"agree": 2, "disagree": 0}, "on_each_pair's_order": {"agree": 1, "disagree": 0}, "mean_difference": 0.2, "mean_absolute_difference_as_percent_of_the_mean_size": 10.7, "mean_absolute_difference_in_changes_between_members_as_percent_of_their_mean_size": 12.5}, "r²SCAN against HSE06": {"on_each_member's_sign": {"agree": 2, "disagree": 0}, "on_each_pair's_order": {"agree": 1, "disagree": 0}, "mean_difference": -0.12, "mean_absolute_difference_as_percent_of_the_mean_size": 6.4, "mean_absolute_difference_in_changes_between_members_as_percent_of_their_mean_size": 12.5}, "r²SCAN+rVV10 against HSE06": {"on_each_member's_sign": {"agree": 2, "disagree": 0}, "on_each_pair's_order": {"agree": 1, "disagree": 0}, "mean_difference": -0.135, "mean_absolute_difference_as_percent_of_the_mean_size": 7.2, "mean_absolute_difference_in_changes_between_members_as_percent_of_their_mean_size": 6.2}, "RPBE against HSE06": {"on_each_member's_sign": {"agree": 2, "disagree": 0}, "on_each_pair's_order": {"agree": 1, "disagree": 0}, "mean_difference": -0.325, "mean_absolute_difference_as_percent_of_the_mean_size": 17.4, "mean_absolute_difference_in_changes_between_members_as_percent_of_their_mean_size": 6.3}}}, {"quantity": "the reaction energy, in eV", "methods_and_checks": [{"for": ["25%: a vacancy of O, with Si₀.₇₅Ge₀.₂₅"], "about": "Plane-wave PAW DFT, with waves that fade out about a cutoff of 510 eV and end at 561, the one k-point (¼, ¼, ¼) and 0.01 eV of Gaussian smearing. A learned potential proposed each route, and r²SCAN and HSE06 each relaxed its ends and its elastic band, unless a member's note says otherwise. The other hybrids are single points on HSE06's path, and the other functionals on r²SCAN's. Each member has its own lowest route, so the partner atoms can differ, as well as what the series changes. A route has a start and an end. Each is this route's own local minimum, with the reactants or the products side by side, and their lowest form can lie well under it. A site alone was relaxed once from the clean stack's structure, with no search for lower forms. Against 10 measured activation energies of H₂'s reaction with dangling bonds and of the H's loss, with zero-point terms, HSE06 was 0.35 eV off on average (16% of their size). That missed our marks, but beat predicting no change between like cases. The others' mean misses were: HISS 0.36 eV (17%), r²SCAN 0.39 eV (18%). At the Si and Ge of a channel, its barriers counted from H₂ in the gas were on average 0.33 eV too low (21%), and its energies to free an H atom 0.48 eV too high (18%). Some of the measured barriers count from H₂ dissolved in the oxide, which could move that first error by 0.1 eV (6%) either way. Those are all in Si, SiGe, SiC or SiO₂, and no other material's, passivant's or step's energy was checked. On SiO₂ on strained Si₀.₇₅Ge₀.₂₅(001): The disorder of so small a cell leaves a built-in field of about 0.5 V/nm in the film, in HSE06, which shifts its levels with depth. The alloy's order has two planes of pure Si and two of half Ge in turn, which a trend with depth will follow. The three planes beside interface 2 have no Ge."}, {"for": ["50%: a vacancy of O, with Si₀.₅Ge₀.₅"], "about": "Plane-wave PAW DFT, with waves that fade out about a cutoff of 510 eV and end at 561, the one k-point (¼, ¼, ¼) and 0.01 eV of Gaussian smearing. A learned potential proposed each route, and r²SCAN and HSE06 each relaxed its ends and its elastic band, unless a member's note says otherwise. The other hybrids are single points on HSE06's path, and the other functionals on r²SCAN's. Each member has its own lowest route, so the partner atoms can differ, as well as what the series changes. A route has a start and an end. Each is this route's own local minimum, with the reactants or the products side by side, and their lowest form can lie well under it. A site alone was relaxed once from the clean stack's structure, with no search for lower forms. Against 10 measured activation energies of H₂'s reaction with dangling bonds and of the H's loss, with zero-point terms, HSE06 was 0.35 eV off on average (16% of their size). That missed our marks, but beat predicting no change between like cases. The others' mean misses were: HISS 0.36 eV (17%), r²SCAN 0.39 eV (18%). At the Si and Ge of a channel, its barriers counted from H₂ in the gas were on average 0.33 eV too low (21%), and its energies to free an H atom 0.48 eV too high (18%). Some of the measured barriers count from H₂ dissolved in the oxide, which could move that first error by 0.1 eV (6%) either way. Those are all in Si, SiGe, SiC or SiO₂, and no other material's, passivant's or step's energy was checked. On SiO₂ on strained Si₀.₅Ge₀.₅(001): The disorder of so small a cell leaves a built-in field of about 0.5 V/nm in the film, in HSE06, which shifts its levels with depth."}], "members": [{"member": "25%: a vacancy of O, with Si₀.₇₅Ge₀.₂₅", "note": "In HSE06 the path passes a well of at least 0.41 eV, so it is more than one step, and only one of its tops was climbed. In r²SCAN the program warned that an end may lie above its minimum, which would make the barrier from it too low. In r²SCAN the path passes a well of at least 0.37 eV, so it is more than one step, and only one of its tops was climbed.", "HSE06": -1.14, "HISS": -1.25, "r²SCAN": -1.15, "r²SCAN+rVV10": -1.14, "RPBE": -0.85}, {"member": "50%: a vacancy of O, with Si₀.₅Ge₀.₅", "HSE06": -1.31, "HISS": -1.4, "r²SCAN": -1.32, "r²SCAN+rVV10": -1.3, "RPBE": -1.04}], "agreement": {"margin": 0.05, "all methods": {"on_each_member's_sign": {"agree": 2, "disagree": 0}, "on_each_pair's_order": {"agree": 1, "disagree": 0}}, "HISS against HSE06": {"on_each_member's_sign": {"agree": 2, "disagree": 0}, "on_each_pair's_order": {"agree": 1, "disagree": 0}, "mean_difference": -0.1, "mean_absolute_difference_as_percent_of_the_mean_size": 8.2, "mean_absolute_difference_in_changes_between_members_as_percent_of_their_mean_size": 11.8}, "r²SCAN against HSE06": {"on_each_member's_sign": {"agree": 2, "disagree": 0}, "on_each_pair's_order": {"agree": 1, "disagree": 0}, "mean_difference": -0.01, "mean_absolute_difference_as_percent_of_the_mean_size": 0.8, "mean_absolute_difference_in_changes_between_members_as_percent_of_their_mean_size": 0.0}, "r²SCAN+rVV10 against HSE06": {"on_each_member's_sign": {"agree": 2, "disagree": 0}, "on_each_pair's_order": {"agree": 1, "disagree": 0}, "mean_difference": 0.005, "mean_absolute_difference_as_percent_of_the_mean_size": 0.4, "mean_absolute_difference_in_changes_between_members_as_percent_of_their_mean_size": 5.9}, "RPBE against HSE06": {"on_each_member's_sign": {"agree": 2, "disagree": 0}, "on_each_pair's_order": {"agree": 1, "disagree": 0}, "mean_difference": 0.28, "mean_absolute_difference_as_percent_of_the_mean_size": 22.9, "mean_absolute_difference_in_changes_between_members_as_percent_of_their_mean_size": 11.8}}}, {"quantity": "the top's height over the separated reactants, with the site neutral, any molecule in the gas and any carrier at the band edge of the material that each member names, in eV", "methods_and_checks": [{"for": ["25%: a vacancy of O, with Si₀.₇₅Ge₀.₂₅"], "about": "Plane-wave PAW DFT, with waves that fade out about a cutoff of 510 eV and end at 561, the one k-point (¼, ¼, ¼) and 0.01 eV of Gaussian smearing. A learned potential proposed each route, and r²SCAN and HSE06 each relaxed its ends and its elastic band, unless a member's note says otherwise. The other hybrids are single points on HSE06's path, and the other functionals on r²SCAN's. Each member has its own lowest route, so the partner atoms can differ, as well as what the series changes. A route has a start and an end. Each is this route's own local minimum, with the reactants or the products side by side, and their lowest form can lie well under it. A site alone was relaxed once from the clean stack's structure, with no search for lower forms. Against 10 measured activation energies of H₂'s reaction with dangling bonds and of the H's loss, with zero-point terms, HSE06 was 0.35 eV off on average (16% of their size). That missed our marks, but beat predicting no change between like cases. The others' mean misses were: HISS 0.36 eV (17%), r²SCAN 0.39 eV (18%). At the Si and Ge of a channel, its barriers counted from H₂ in the gas were on average 0.33 eV too low (21%), and its energies to free an H atom 0.48 eV too high (18%). Some of the measured barriers count from H₂ dissolved in the oxide, which could move that first error by 0.1 eV (6%) either way. Those are all in Si, SiGe, SiC or SiO₂, and no other material's, passivant's or step's energy was checked. On SiO₂ on strained Si₀.₇₅Ge₀.₂₅(001): The disorder of so small a cell leaves a built-in field of about 0.5 V/nm in the film, in HSE06, which shifts its levels with depth. The alloy's order has two planes of pure Si and two of half Ge in turn, which a trend with depth will follow. The three planes beside interface 2 have no Ge."}, {"for": ["50%: a vacancy of O, with Si₀.₅Ge₀.₅"], "about": "Plane-wave PAW DFT, with waves that fade out about a cutoff of 510 eV and end at 561, the one k-point (¼, ¼, ¼) and 0.01 eV of Gaussian smearing. A learned potential proposed each route, and r²SCAN and HSE06 each relaxed its ends and its elastic band, unless a member's note says otherwise. The other hybrids are single points on HSE06's path, and the other functionals on r²SCAN's. Each member has its own lowest route, so the partner atoms can differ, as well as what the series changes. A route has a start and an end. Each is this route's own local minimum, with the reactants or the products side by side, and their lowest form can lie well under it. A site alone was relaxed once from the clean stack's structure, with no search for lower forms. Against 10 measured activation energies of H₂'s reaction with dangling bonds and of the H's loss, with zero-point terms, HSE06 was 0.35 eV off on average (16% of their size). That missed our marks, but beat predicting no change between like cases. The others' mean misses were: HISS 0.36 eV (17%), r²SCAN 0.39 eV (18%). At the Si and Ge of a channel, its barriers counted from H₂ in the gas were on average 0.33 eV too low (21%), and its energies to free an H atom 0.48 eV too high (18%). Some of the measured barriers count from H₂ dissolved in the oxide, which could move that first error by 0.1 eV (6%) either way. Those are all in Si, SiGe, SiC or SiO₂, and no other material's, passivant's or step's energy was checked. On SiO₂ on strained Si₀.₅Ge₀.₅(001): The disorder of so small a cell leaves a built-in field of about 0.5 V/nm in the film, in HSE06, which shifts its levels with depth."}], "members": [{"member": "25%: a vacancy of O, with Si₀.₇₅Ge₀.₂₅", "note": "In HSE06 the path passes a well of at least 0.41 eV, so it is more than one step, and only one of its tops was climbed. In r²SCAN the program warned that an end may lie above its minimum, which would make the barrier from it too low. In r²SCAN the path passes a well of at least 0.37 eV, so it is more than one step, and only one of its tops was climbed.", "HSE06": 1.42, "HISS": 1.4, "r²SCAN": 1.05, "r²SCAN+rVV10": 0.78, "RPBE": 1.92}, {"member": "50%: a vacancy of O, with Si₀.₅Ge₀.₅", "HSE06": 1.47, "HISS": 1.44, "r²SCAN": 1.09, "r²SCAN+rVV10": 0.8, "RPBE": 2.0}], "agreement": {"margin": 0.05, "all methods": {"on_each_member's_sign": {"agree": 2, "disagree": 0}, "on_each_pair's_order": {"agree": 0, "disagree": 0, "too_close_to_tell": 1}}, "HISS against HSE06": {"on_each_member's_sign": {"agree": 2, "disagree": 0}, "on_each_pair's_order": {"agree": 0, "disagree": 0, "too_close_to_tell": 1}, "mean_difference": -0.025, "mean_absolute_difference_as_percent_of_the_mean_size": 1.7, "mean_absolute_difference_in_changes_between_members_as_percent_of_their_mean_size": 20.0}, "r²SCAN against HSE06": {"on_each_member's_sign": {"agree": 2, "disagree": 0}, "on_each_pair's_order": {"agree": 0, "disagree": 0, "too_close_to_tell": 1}, "mean_difference": -0.375, "mean_absolute_difference_as_percent_of_the_mean_size": 26.0, "mean_absolute_difference_in_changes_between_members_as_percent_of_their_mean_size": 20.0}, "r²SCAN+rVV10 against HSE06": {"on_each_member's_sign": {"agree": 2, "disagree": 0}, "on_each_pair's_order": {"agree": 0, "disagree": 0, "too_close_to_tell": 1}, "mean_difference": -0.655, "mean_absolute_difference_as_percent_of_the_mean_size": 45.3, "mean_absolute_difference_in_changes_between_members_as_percent_of_their_mean_size": 60.0}, "RPBE against HSE06": {"on_each_member's_sign": {"agree": 2, "disagree": 0}, "on_each_pair's_order": {"agree": 0, "disagree": 0, "too_close_to_tell": 1}, "mean_difference": 0.515, "mean_absolute_difference_as_percent_of_the_mean_size": 35.6, "mean_absolute_difference_in_changes_between_members_as_percent_of_their_mean_size": 60.0}}}]}